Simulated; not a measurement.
{"property": "core-level binding energies and their shifts (XPS)", "surface": "bare NiAl(110)", "series": ["Core levels after adsorption of the compounds MCp2 on bare NiAl(110), changing the central atom M", "Core levels after adsorption of MgCp2 on bare silicides and aluminides, changing the compound"], "slab": "The slab was cut from the bulk crystal, with 4 atomic layers. The lowest 2 are held at the bulk's places. Here its cell has 32 Ni, 32 Al, Mg, 10 C and 10 H in all, on 0.92 nm², which makes 1.08 of the added species per nm².", "definition": "A binding energy is the energy that takes one electron out of that atom's core shell, with the other electrons relaxed and the nuclei held, as in the main line of an X-ray photoelectron spectrum (XPS). It counts from the Fermi level. For a shift from a gas, the clean face's work function is added. A shift is this line less the other, so that a positive one is a higher binding energy. Its initial-state part is the change in the depth of the shell's Kohn–Sham level without a hole, and its final-state part is the rest, which is negative where the hole is better screened. Satellites, multiplets and vibrations are left out.", "method": "Plane-wave PAW DFT in VASP 6.6.1, in r²SCAN, RPBE and PBEsol, all on that one structure, with a cutoff of 450 eV, real-space projectors, Gaussian smearing of 0.15 eV, a Γ-centred 3×3 mesh, and the Coulomb kernel cut off across the vacuum. The PAW files are Ni, Al_GW, Mg_GW, C and H. Each energy is the difference of two self-consistent total energies, with and without the hole (ΔSCF). The hole is spherical and has no spin, and the rest of the core is frozen. The runs have no spin. The electron goes to the Fermi level. Our own classical correction, for a charge and its mirror image with the calculated dipole, takes out the repulsion of the hole's periodic images. Charges are Bader's, from critic2, and count the hole's own. They're only a rough guide to a shift, since a hole makes its atom's basin swell, and the border between two atoms of one element moves easily. So a species' gain of Bader electrons overstates what the hole draws from the slab, most of all where its atom is bonded to the surface. A bond here is a distance within about 0.4 Å of the sum of two covalent radii.", "scale": "The calculation gives only differences, so each functional is made to match one measured line of each element, which no shift depends on: Mg 2p3/2 at 49.5 eV from the Fermi level in magnesium (as given by the X-Ray Data Booklet); C 1s at 290.84 eV in CH4 gas (as given by Wang and Chong, 2025); Ni 2p3/2 at 852.8 eV from the Fermi level in NiAl (as given by Hsu et al., 1988); Al 2p3/2 at 72.7 eV from the Fermi level in aluminium (as given by Preobrajenski et al., 2021).", "known_errors": "Our lab check was on faces of metals, clean and with atoms or small molecules. r²SCAN missed 19 measured shifts of the substrate's own top atoms by 0.07 eV on average, or 20% of their mean size (RPBE by 0.06 eV and PBEsol by 0.06 eV), and by 0.1 at most, and had the right sign in 15 of the 15 of 0.2 eV or more. It missed 34 binding energies by 0.20 eV on average, or 0.05% (RPBE by 0.26 eV and PBEsol by 0.27 eV), and by 0.7 at most. In a change of those from one species or surface to another it missed by 0.29 eV, or 23% of the changes' mean size. That met our own marks. It had no case like this one, with such a species on this sort of substrate, so these values' errors may be larger. The scale of Mg and Al is set in a metallic crystal, and carries over to other materials less well. On such scales r²SCAN's binding energies of gases were off from measurements by -0.1 to +0.1 eV for Sn, -1.2 to -0.3 eV for Ti, -1.1 to -0.3 eV for Cr, +0.3 to +0.4 eV for Fe and +0.2 to +0.9 eV for Co (at most 0.3%), and no other element was tested. A distance between such a line and another element's has that error too, and shifts between like compounds should be surer. On the molecules by which we chose the PAW files, r²SCAN's shifts differed on average from those of all-electron PySCF, whose whole core relaxes, by 0.29 eV for Mg (12%; 4 molecules; 0.07 eV in the final-state part alone), 0.05 eV for C (1%; 10 molecules; 0.03 eV in the final-state part alone), 0.08 eV for Ni (8%; 3 molecules; 0.23 eV in the final-state part alone) and 0.15 eV for Al (6%; 6 molecules; 0.09 eV in the final-state part alone). In tests on Al, Cu or Ru, a line moved by 0.02 eV on average and 0.07 at most with the holes twice as far apart, at the same coverage (6 holes, in PBEsol); by 0.01 eV on average and 0.02 at most with a finer k-mesh (6 holes, in PBEsol); by 0.04 eV on average and 0.14 at most with a cutoff of 600 eV and exact projectors (6 holes, in r²SCAN). At the top of a tall species the holes' distance moved one by 0.11 eV. No thicker slab of a metal was tested. No shift of a surface species from a free molecule was checked against measurements, and such a one also has the error of the face's vacuum level. The lines are for this coverage, and include the field of the species in the other cells. In three PBEsol tests outside metals, a quarter of the coverage moved a line by 0.14 to 0.37 eV, or 14 to 27% of the species' change to the vacuum level. A line also depends on its structure: bonds 0.02 Å shorter moved one molecule's Hf 4f by 0.22 eV.", "doubts_on_the_structure": ["It counts as whole, but has 4 Mg–C bonds stretched by over 18%, and so has gone part of the way to a reaction."], "substrate": {"about": "Its own lines are of a hole in a supercell of 128 atoms of the bulk crystal, at the slab's calculated lattice. The scales' crystals have lattices of their own, so even a pure metal's line can differ a little from the one that sets its scale.", "binding_energy_eV": {"Ni 2p3/2": {"r²SCAN": 852.87, "RPBE": 852.87, "PBEsol": 852.87}, "Al 2p3/2": {"r²SCAN": 72.42, "RPBE": 72.48, "PBEsol": 72.46}}, "clean_face's_work_function_eV": {"r²SCAN": 4.83, "RPBE": 4.62, "PBEsol": 4.81}, "work_function_with_the_species_in_r²SCAN_eV": 4.29}, "lines": [{"line": "Mg 2p3/2", "atom": "Mg1", "which_is": "Mg in MgCp2, bonded to 5 C, and to 2 Ni and Al of the surface", "atoms_like_it_with_itself": 1, "bond_lengths_ang": {"C": [2.36, 2.36, 2.4, 2.42, 2.44], "surface Ni": [2.65, 2.87], "surface Al": [2.93]}, "height_over_the_clean_face's_outermost_heavy_atom_ang": 2.2, "binding_energy_eV": {"r²SCAN": 50.42, "RPBE": 50.37, "PBEsol": 50.26}, "shifts": [{"from": "free MgCp2's Mg bonded to 10 C", "eV": {"r²SCAN": -1.42, "RPBE": -1.54, "PBEsol": -1.43}, "initial-state_part_in_r²SCAN_eV": 1.08, "final-state_part_in_r²SCAN_eV": -2.5}], "in_r²SCAN": {"bader_charge_without_and_with_the_hole_e": [1.58, 1.27], "species'_gain_of_bader_electrons_with_the_hole": 1.22, "correction_for_the_hole's_images_already_included_eV": -0.03}}, {"line": "C 1s", "atom": "C2", "which_is": "C in MgCp2, bonded to H and 2 C, and to Ni of the surface", "atoms_like_it_with_itself": 1, "bond_lengths_ang": {"H": [1.09], "C": [1.43, 1.45], "surface Ni": [2.13]}, "height_over_the_clean_face's_outermost_heavy_atom_ang": 2.1, "binding_energy_eV": {"r²SCAN": 284.01, "RPBE": 284.04, "PBEsol": 284.14}, "shifts": [{"from": "free MgCp2's C bonded to H, 2 C and Mg", "eV": {"r²SCAN": -1.13, "RPBE": -1.24, "PBEsol": -1.13}, "initial-state_part_in_r²SCAN_eV": 1.45, "final-state_part_in_r²SCAN_eV": -2.58}], "in_r²SCAN": {"bader_charge_without_and_with_the_hole_e": [-0.13, -1.23], "species'_gain_of_bader_electrons_with_the_hole": 0.64, "correction_for_the_hole's_images_already_included_eV": -0.01}}, {"line": "C 1s", "atom": "C3", "which_is": "C in MgCp2, bonded to H, 2 C and Mg", "atoms_like_it_with_itself": 5, "bond_lengths_ang": {"H": [1.08], "C": [1.41, 1.42], "Mg": [2.4]}, "height_over_the_clean_face's_outermost_heavy_atom_ang": 3.9, "binding_energy_eV": {"r²SCAN": 284.2, "RPBE": 284.2, "PBEsol": 284.28}, "shifts": [{"from": "free MgCp2's C bonded to H, 2 C and Mg", "eV": {"r²SCAN": -0.94, "RPBE": -1.07, "PBEsol": -0.99}, "initial-state_part_in_r²SCAN_eV": 0.77, "final-state_part_in_r²SCAN_eV": -1.71}], "in_r²SCAN": {"bader_charge_without_and_with_the_hole_e": [-0.28, -1.32], "species'_gain_of_bader_electrons_with_the_hole": 0.5, "range_of_the_like_atoms'_initial-state_shifts_from_this_one_eV": [-0.08, 0.04], "correction_for_the_hole's_images_already_included_eV": -0.15}}, {"line": "C 1s", "atom": "C4", "which_is": "C in MgCp2, bonded to H and 2 C", "atoms_like_it_with_itself": 4, "bond_lengths_ang": {"H": [1.08], "C": [1.4, 1.45]}, "height_over_the_clean_face's_outermost_heavy_atom_ang": 2.4, "binding_energy_eV": {"r²SCAN": 283.89, "RPBE": 283.89, "PBEsol": 283.99}, "shifts": [{"from": "free MgCp2's C bonded to H, 2 C and Mg", "eV": {"r²SCAN": -1.26, "RPBE": -1.39, "PBEsol": -1.28}, "initial-state_part_in_r²SCAN_eV": 1.39, "final-state_part_in_r²SCAN_eV": -2.65}], "in_r²SCAN": {"bader_charge_without_and_with_the_hole_e": [-0.2, -1.31], "species'_gain_of_bader_electrons_with_the_hole": 0.6, "range_of_the_like_atoms'_initial-state_shifts_from_this_one_eV": [-0.1, 0.1], "correction_for_the_hole's_images_already_included_eV": -0.02}}, {"line": "Ni 2p3/2", "atom": "Ni5", "which_is": "surface Ni bonded to 6 Al and 4 Ni, and to Mg of the species", "atoms_like_it_with_itself": 2, "bond_lengths_ang": {"Al": [2.4, 2.43, 2.45, 2.45, 2.48, 2.5], "Ni": [2.75, 2.83, 2.84, 2.92], "species Mg": [2.87]}, "height_over_the_clean_face's_outermost_heavy_atom_ang": -0.1, "binding_energy_eV": {"r²SCAN": 852.69, "RPBE": 852.68, "PBEsol": 852.67}, "shifts": [{"from": "the substrate's own line", "eV": {"r²SCAN": -0.18, "RPBE": -0.19, "PBEsol": -0.2}, "initial-state_part_in_r²SCAN_eV": -0.16, "final-state_part_in_r²SCAN_eV": -0.02}], "in_r²SCAN": {"bader_charge_without_and_with_the_hole_e": [-1.88, -1.01], "range_of_the_like_atoms'_initial-state_shifts_from_this_one_eV": [0.0, 0.1], "correction_for_the_hole's_images_already_included_eV": 0.0}}, {"line": "Al 2p3/2", "atom": "Al6", "which_is": "surface Al bonded to 6 Ni and 4 Al, and to Mg of the species", "atoms_like_it_with_itself": 1, "bond_lengths_ang": {"Ni": [2.44, 2.46, 2.48, 2.49, 2.5, 2.51], "Al": [2.82, 2.83, 2.86, 2.92], "species Mg": [2.93]}, "height_over_the_clean_face's_outermost_heavy_atom_ang": -0.1, "binding_energy_eV": {"r²SCAN": 72.28, "RPBE": 72.36, "PBEsol": 72.38}, "shifts": [{"from": "the substrate's own line", "eV": {"r²SCAN": -0.15, "RPBE": -0.11, "PBEsol": -0.08}, "initial-state_part_in_r²SCAN_eV": 0.07, "final-state_part_in_r²SCAN_eV": -0.22}], "in_r²SCAN": {"bader_charge_without_and_with_the_hole_e": [1.5, -0.2], "correction_for_the_hole's_images_already_included_eV": 0.0}}, {"line": "Ni 2p3/2", "atom": "Ni7", "which_is": "surface Ni bonded to 6 Al and 4 Ni, and to C of the species", "atoms_like_it_with_itself": 1, "bond_lengths_ang": {"Al": [2.47, 2.48, 2.51, 2.51, 2.52, 2.53], "Ni": [2.84, 2.87, 2.91, 2.95], "species C": [2.13]}, "height_over_the_clean_face's_outermost_heavy_atom_ang": 0.0, "binding_energy_eV": {"r²SCAN": 852.75, "RPBE": 852.73, "PBEsol": 852.73}, "shifts": [{"from": "the substrate's own line", "eV": {"r²SCAN": -0.12, "RPBE": -0.14, "PBEsol": -0.14}, "initial-state_part_in_r²SCAN_eV": -0.06, "final-state_part_in_r²SCAN_eV": -0.06}], "in_r²SCAN": {"bader_charge_without_and_with_the_hole_e": [-1.27, -0.52], "correction_for_the_hole's_images_already_included_eV": 0.0}}], "agreement_of_the_functionals": {"shifts_whose_sign_they_agree_on": 6, "shifts_whose_sign_they_disagree_on": 0, "other_shifts_within_0.1_eV_of_zero_in_one_or_more": 1, "their_mean_span": "0.09 eV, or 12% of the shifts' mean size"}, "clean_face's_top_atoms'_binding_energies_in_r²SCAN_eV": ["Al bonded to 6 Ni and 4 Al, 0.0 Å deep: 72.25", "Ni bonded to 6 Al and 4 Ni, 0.2 Å deep: 852.50", "Al bonded to 8 Ni and 6 Al, 2.1 Å deep: 72.27", "Ni bonded to 8 Al and 6 Ni, 2.1 Å deep: 852.83"], "structure": {"about": "In Å, with z along the outward normal. The atoms with lines are numbered, and the rest of the species and the slab's nearest atoms follow.", "cell_ang": [[11.43, 0.0, 0.0], [-5.715, 8.082, 0.0], [0.0, 0.0, 22.0]], "atoms": ["Mg1 0.00 0.00 0.00", "C2 1.39 -4.34 -0.13", "C3 1.08 1.35 1.66", "C4 2.40 -3.34 0.18", "Ni5 -1.62 -0.26 -2.36", "Al6 -0.25 1.80 -2.29", "Ni7 1.19 -4.32 -2.26", "C -1.13 1.76 1.21", "C 0.19 2.22 0.99", "C 0.31 0.36 2.31", "C -1.06 0.60 2.02", "H -2.03 2.22 0.84", "H 0.47 3.10 0.41", "H 2.16 1.45 1.69", "H 0.69 -0.43 2.94", "H -1.90 0.04 2.40", "C 1.76 -2.25 0.78", "C 0.37 -2.52 0.84", "C 0.15 -3.79 0.29", "H 3.47 -3.52 0.18", "H 2.26 -1.36 1.14", "H -0.39 -1.94 1.34", "H -0.80 -4.31 0.28", "H 1.59 -5.40 -0.02", "Al -0.26 -0.28 -4.34", "Al -0.30 -2.30 -2.23", "Ni -1.63 3.80 -2.47", "Al -3.09 -0.27 -4.31", "Al -3.06 1.72 -2.32", "Ni 1.19 3.80 -2.43", "Al 2.58 -4.31 -4.30", "Al -0.24 -4.32 -4.29", "Ni 1.13 -0.27 -2.38", "Ni 1.18 1.74 -4.35", "Al -3.11 -2.26 -2.21", "Ni -1.66 1.75 -4.37", "Al 2.61 -2.25 -2.12", "Al -0.30 -6.36 -2.29", "Ni -1.68 -2.29 -4.33", "Al 2.58 1.73 -2.21", "Ni 1.18 -2.30 -4.25", "Al -0.24 3.79 -4.35", "Ni 1.17 -6.32 -4.32", "Ni -1.76 -4.32 -2.43", "Ni -4.54 -0.25 -2.41", "Al -0.23 5.82 -2.24"]}, "run_times": ["the ground state of a slab in VASP, in PBEsol and then RPBE and then r²SCAN (85 atoms): 1,149 s on 16 vCPUs (Intel Xeon).", "a core hole of a slab in VASP, in PBEsol and then RPBE and then r²SCAN, 7 runs (85 atoms): 813 to 1,747 s each on 16 vCPUs (AMD EPYC, Intel Xeon)."]}